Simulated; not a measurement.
{"series": "Core levels after adsorption of the compounds MF4 on bare RuAl(110)", "what_changes": "the central atom M", "about": "These values are gathered from the members' own records, and the series may have further members that aren't given here. A pair of members is compared in the methods that have both. The methods disagree on it if two put it in opposite orders, each by more than any stated margin, and it's otherwise too close to tell if one is within that margin. Signs are counted likewise. A percentage is null where the mean size is within the margin. Agreement between methods doesn't show that they're right.", "quantities": [{"quantity": "shift of the named atom's line from the free molecule's, in eV", "methods_and_checks": ["Plane-wave PAW DFT in VASP 6.6.1, as the difference of total energies with and without a core hole, corrected on a surface for the hole's periodic images. Each functional takes the same structure, which r²SCAN+rVV10 in our DFT code relaxed, mostly from a learned potential's proposal. Each element's binding energies are tied to one measured line, so the functionals' agreement on their size shows little, and it's their changes between members that test them. The runs have a frozen core, and on our test molecules r²SCAN's 2p shifts of Al, Si, P and S were on average 6 to 7% larger than all-electron PySCF's, by up to 0.6 eV, and some metals' were off by as large a share or more. A small shift whose initial- and final-state parts nearly cancel can be off by a larger one. A member with unlike atoms of an element gives the sort that its note names. Unless the quantity names an element, that atom can be of another element from one member to the next, as the one that binds comes first. Outside metals each face has its own zero, its vacuum level, so a change of binding energy between faces includes that of their potentials, and spectra wouldn't show it as it stands. Members can differ in their site and coverage, and their own records have the known errors."], "members": [{"member": "SiF4", "note": "2p3/2 of Si in SiF4, bonded to 4 F, and to 2 Ru of the surface; counted from free SiF4's Si bonded to 4 F; its own record has a doubt; its sort is unchecked against measurements", "r²SCAN": -5.25, "RPBE": -5.17, "PBEsol": -5.04}, {"member": "TiF4", "note": "2p3/2 of Ti in TiF4, bonded to 4 F, and to Ru of the surface; counted from free TiF4's Ti bonded to 4 F; its own record has a doubt; its sort is unchecked against measurements. The runs have no spin, and for such a Ti cases with and without spin compare poorly.", "RPBE": -6.8, "PBEsol": -6.64}]}, {"quantity": "F 1s binding energy from the Fermi level, in eV", "methods_and_checks": ["Plane-wave PAW DFT in VASP 6.6.1, as the difference of total energies with and without a core hole, corrected on a surface for the hole's periodic images. Each functional takes the same structure, which r²SCAN+rVV10 in our DFT code relaxed, mostly from a learned potential's proposal. Each element's binding energies are tied to one measured line, so the functionals' agreement on their size shows little, and it's their changes between members that test them. The runs have a frozen core, and on our test molecules r²SCAN's 2p shifts of Al, Si, P and S were on average 6 to 7% larger than all-electron PySCF's, by up to 0.6 eV, and some metals' were off by as large a share or more. A small shift whose initial- and final-state parts nearly cancel can be off by a larger one. A member with unlike atoms of an element gives the sort that its note names. Unless the quantity names an element, that atom can be of another element from one member to the next, as the one that binds comes first. Outside metals each face has its own zero, its vacuum level, so a change of binding energy between faces includes that of their potentials, and spectra wouldn't show it as it stands. Members can differ in their site and coverage, and their own records have the known errors."], "members": [{"member": "SiF4", "note": "1s of F in SiF4, bonded to Si, and to Al of the surface; its own record has a doubt; its sort is unchecked against measurements", "r²SCAN": 684.83, "RPBE": 684.74, "PBEsol": 684.84}, {"member": "TiF4", "note": "1s of F in TiF4, bonded to Ti, and to Al of the surface; its sort is unchecked against measurements", "r²SCAN": 684.62, "RPBE": 684.53, "PBEsol": 684.63}], "agreement": {"margin": 0.1, "all methods": {"on_each_member's_sign": {"agree": 2, "disagree": 0}, "on_each_pair's_order": {"agree": 1, "disagree": 0}}, "RPBE against r²SCAN": {"on_each_member's_sign": {"agree": 2, "disagree": 0}, "on_each_pair's_order": {"agree": 1, "disagree": 0}, "mean_difference": -0.09, "mean_absolute_difference_as_percent_of_the_mean_size": 0.0, "mean_absolute_difference_in_changes_between_members_as_percent_of_their_mean_size": 0.0}, "PBEsol against r²SCAN": {"on_each_member's_sign": {"agree": 2, "disagree": 0}, "on_each_pair's_order": {"agree": 1, "disagree": 0}, "mean_difference": 0.01, "mean_absolute_difference_as_percent_of_the_mean_size": 0.0, "mean_absolute_difference_in_changes_between_members_as_percent_of_their_mean_size": 0.0}}}, {"quantity": "shift from the substrate's own line, of a surface atom that the species has changed, in eV", "methods_and_checks": ["Plane-wave PAW DFT in VASP 6.6.1, as the difference of total energies with and without a core hole, corrected on a surface for the hole's periodic images. Each functional takes the same structure, which r²SCAN+rVV10 in our DFT code relaxed, mostly from a learned potential's proposal. Each element's binding energies are tied to one measured line, so the functionals' agreement on their size shows little, and it's their changes between members that test them. The runs have a frozen core, and on our test molecules r²SCAN's 2p shifts of Al, Si, P and S were on average 6 to 7% larger than all-electron PySCF's, by up to 0.6 eV, and some metals' were off by as large a share or more. A small shift whose initial- and final-state parts nearly cancel can be off by a larger one. A member with unlike atoms of an element gives the sort that its note names. Unless the quantity names an element, that atom can be of another element from one member to the next, as the one that binds comes first. Outside metals each face has its own zero, its vacuum level, so a change of binding energy between faces includes that of their potentials, and spectra wouldn't show it as it stands. Members can differ in their site and coverage, and their own records have the known errors."], "members": [{"member": "SiF4", "note": "3d5/2 of surface Ru bonded to 6 Al and 4 Ru, and to F and Si of the species; its own record has a doubt; its sort is unchecked against measurements", "r²SCAN": -0.1, "RPBE": -0.11, "PBEsol": -0.08}, {"member": "TiF4", "note": "3d5/2 of surface Ru bonded to 6 Al and 4 Ru, and to F of the species; its sort is unchecked against measurements", "r²SCAN": 0.03, "RPBE": 0.02, "PBEsol": 0.04}], "agreement": {"margin": 0.1, "all methods": {"on_each_member's_sign": {"agree": 0, "disagree": 0, "too_close_to_tell": 2}, "on_each_pair's_order": {"agree": 1, "disagree": 0}}, "RPBE against r²SCAN": {"on_each_member's_sign": {"agree": 0, "disagree": 0, "too_close_to_tell": 2}, "on_each_pair's_order": {"agree": 1, "disagree": 0}, "mean_difference": -0.01, "mean_absolute_difference_as_percent_of_the_mean_size": null, "mean_absolute_difference_in_changes_between_members_as_percent_of_their_mean_size": 0.0}, "PBEsol against r²SCAN": {"on_each_member's_sign": {"agree": 0, "disagree": 0, "too_close_to_tell": 2}, "on_each_pair's_order": {"agree": 1, "disagree": 0}, "mean_difference": 0.015, "mean_absolute_difference_as_percent_of_the_mean_size": null, "mean_absolute_difference_in_changes_between_members_as_percent_of_their_mean_size": 7.7}}}]}